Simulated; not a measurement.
{"formula": "Sc3Ni2RuGa3", "space_group": "P-62m", "property": "relaxed structure and formation energy", "method": {"name": "r²SCAN", "program": "dft", "known_error": "On alloys and other crystals with few anions or none in our tests, it missed measured formation enthalpies by 0.05 eV per atom and volumes by 1.5% on average. Its competing phases and elements may have used any of our builds. Put on one zero, their energies agreed within 0.13 meV per atom in nine of ten, but about one magnetic run in fifty ended in another state."}, "notes": ["A learned potential took the relaxation's first steps, and DFT finished it. No distortion of lower symmetry was looked for, except any that an order of spins or orbitals brings, so the crystal may be unstable against one.", "The hull is built from a list of measured and predicted phases of these elements, in the same method. Most of those were relaxed by a learned potential and then loosely by DFT, which in a few left the potential's cell as it was.", "In our tests the cohesive energies of 22 transition metals missed by 0.4 eV per atom on average, and a compound carries its elements' errors in proportion.", "The states at the Fermi level are averaged over about 0.1 eV.", "Our list of phases has no other structure of this formula, so none was compared."], "values": {"formation_energy_eV_per_atom": -0.648, "energy_above_hull_meV_per_atom": 27, "cohesive_energy_eV_per_atom": 4.67, "band_gap_eV": 0.0, "states_at_fermi_level_per_eV_per_atom": 0.58, "unenhanced_sommerfeld_coefficient_mJ_per_K2_per_mol_of_atoms": 1.38, "density_g_per_cm3": 6.6, "volume_Å3_per_atom": 15.73, "magnetic_order": "none", "dimensions_of_bonding": 3, "is_polar": false, "nearest_neighbours_Å": {"Ni–Ga": 2.56, "Ru–Ga": 2.59, "Sc–Ni": 2.73}, "neighbours": {"Sc": "4 Ni at 2.73 Å, 1 Ru at 2.77 Å, 6 Ga (2 at 2.82 and 4 at 2.97 Å) and 2 Sc at 3.24 Å", "Ni": "3 Ga at 2.56 Å, 6 Sc at 2.73 Å and 2 Ni at 3.24 Å", "Ru": "6 Ga at 2.59 Å and 3 Sc at 2.77 Å", "Ga": "2 Ni at 2.56 Å, 2 Ru at 2.59 Å, 6 Sc (2 at 2.82 and 4 at 2.97 Å) and 2 Ga at 3.24 Å"}, "shortest_distances_of_other_pairs_Å": {"Ru–Ru": 3.24}, "lowest_mixture_of_other_formulas": [{"formula": "ScNiGa", "space_group": "Pnma", "share_of_atoms": 0.667, "formation_energy_eV_per_atom": -0.68, "structure_is_by_analogy": true}, {"formula": "ScRuGa", "space_group": "P-62m", "share_of_atoms": 0.333, "formation_energy_eV_per_atom": -0.665, "structure_is_by_analogy": true}], "energy_above_that_mixture_meV_per_atom": 27}, "structure": {"cell": {"a": 7.108, "c": 3.236}, "sites": [["Sc", "3f", 0.3903, 0, 0], ["Ni", "2d", "1/3", "2/3", 0.5], ["Ru", "1a", 0, 0, 0], ["Ga", "3g", 0.715, 0, 0.5]], "relaxed_in": "r²SCAN", "before_relaxation": {"source": "a calculated one from the Open Quantum Materials Database", "space_group": "P-62m", "cell": {"a": 7.171, "c": 3.244}, "sites": [["Sc", "3f", 0.3883, 0, 0], ["Ni", "2d", "1/3", "2/3", 0.5], ["Ru", "1a", 0, 0, 0], ["Ga", "3g", 0.7137, 0, 0.5]]}}, "notes_on_the_results": {"notes": ["The formation energy is relative to hcp Sc (ferromagnetic in r²SCAN, unlike the real metal; the moments lower that metal by about 40 meV per Sc atom), ferromagnetic fcc Ni, hcp Ru and α-Ga.", "No lower state came from starting with parallel spins."]}, "run_times": {"relaxation_and_ground_state": ["The learned potential PET-OMat, first guess at the structure, which DFT may not use (9 atoms): 14 s on 4 vCPUs (AMD EPYC).", "r²SCAN single point, 5 runs (9 atoms): from 12 s (275 k-points, light settings) to 22 s (735 k-points) on 4 vCPUs (AMD EPYC), summing to 91 s.", "r²SCAN relaxation (9 atoms, 324 k-points, 5 steps): 25 s on 4 vCPUs (AMD EPYC).", "r²SCAN single point with band energies (9 atoms, 432 k-points, bands at 162 k-points): 11 s on 16 vCPUs (AMD EPYC).", "Together these used 12 vCPU-minutes."]}}